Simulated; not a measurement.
{"fragment": "SiHCl3", "formula": "SiHCl3", "covered_by": "PF3*, 3 in the cell, or 3.1 a nm²", "face": "CsCl-type RuSi(110)", "about": "Part of a network of reactions for the thermal atomic layer deposition of RuSi on itself. The slab was cut from the crystal at rev-vdW-DF2's lattice (a = 2.931 Å), and is 6.3 Å thick, with its lowest 50% of atoms held and Ru and Si outermost. In rev-vdW-DF2 it had the lowest surface energy of 8 endings of 5 low-index faces that aren't polar, each in its smallest cell, at chemical potentials midway between those of the film's equilibria with its two neighbouring solids. In rev-vdW-DF2's tests of this slab with Cl, CO and an adatom, a finer k-mesh than the energies' moved an energy of adsorption by up to 0.03 eV (1.5%), a wider cell (where the site was the same) by 0.02 eV (1.1%), and more held layers by 0.04 eV (2.2%), where the percentages are of those energies' mean size. The film is taken to be this form of the crystal, though it may grow in another, or be amorphous.", "method": "Plane-wave PAW DFT in our DFT code. rev-vdW-DF2 made the structures and vibrations, from starts that learned potentials proposed, and r²SCAN+rVV10, optB88-vdW and RPBE are single points on those structures. optB88-vdW is close kin to rev-vdW-DF2, so their agreement shows little. RPBE has no dispersion, so it binds large fragments too weakly, to the slab and to each other. A star marks what is adsorbed. Energies are electronic, with no zero-point energy unless they say so. PET-MAD ran with D3 dispersion. The slab is Ru32Si32, with its lowest 32 atoms held, in a cell of 0.97 nm² by 27.5 Å, with a dipole correction. Its k-mesh is 2×2 shifted for structures and 3×3 for energies, which are extrapolated from a Gaussian smearing of 0.2 eV. Each energy had a search for lower electronic states. rev-vdW-DF2's also tested for a magnet, and the other methods have spin only where it found one. In a bond or a structure the slab's atoms are marked (s) and the layer's (l), and z is from the slab's highest atom under the layer alone. Atoms count as bonded within 1.22 times the sum of their covalent radii plus 0.1 Å, and hollows of different stacking aren't told apart. Wavenumbers are with the slab held still, so by the reduced mass the stretch of a bond to one of its atoms is too low, by up to about half where that atom is much the lighter. The layer is held still too, so the stretch of a heavy atom's bond to one of its light atoms can be several times too low. The layer's copies are spectators, and whatever the equation names is added to them. Every structure has that same count, which stay whole on the slab but are arranged anew, and its energy is taken against the layer alone, as its own search arranged it, which needn't be the lowest way. What is added can squeeze the spectators into the rest of a small cell, which can cost more than on a wide face at this coverage. Only a metal atom that is added, bare or in a complex, may bond to spectators, and not if one of its ligands is their like. Any other bond to one counts as another species, and so as another step. Whether such a layer would form, or last at a process's temperature, isn't tested here.", "the_layer_alone_in_rev-vdW-DF2": {"copies_by_their_bonds": {"P to 1 Ru": 3}}, "known_errors": ["Against 9 binding energies of H, O and small molecules on Ru, Rh and Ir, derived from measurements, the mean absolute error was 0.33 eV (29% of the mean size) in rev-vdW-DF2, 0.49 (43%) in r²SCAN+rVV10, 0.33 (29%) in optB88-vdW and 0.29 (25%) in RPBE. In rev-vdW-DF2, all of them were too strong. RPBE's error is mostly that of NH₃ and two alkanes, which it binds too weakly or not at all. In rev-vdW-DF2, 7 differences between them of over 0.2 eV (0.61 on average) were 25% off, and 100% had the right sign. So rev-vdW-DF2 missed our pass mark (0.2 eV and 25%, with differences under 50% off and 85% right in sign). Trends between faces are barely tested. No measured case had a halogen, a precursor or a large ligand, or was on Mo or a compound.", "That check is of clean faces. Among spectators only two values were checked, water's binding among O on Ru and CO's barrier to burning among O on Rh (with 0.44 of a layer, against the measured 0.5), and the mean absolute error was 0.18 eV (20% of the mean size) in rev-vdW-DF2, 0.33 (37%) in r²SCAN+rVV10, 0.18 (21%) in optB88-vdW and 0.27 (30%) in RPBE. These are too few for a pass.", "A lower arrangement may exist. A fragment that is no step's reactant has seldom had such a start.", "Of 161 random states and tops on covered faces, a search twice as long from another seed found one lower by over 0.1 eV for 29 (18%), by 1.12 eV at most, and only a higher one for 25. It found one for 1 of the 2 that had none.", "In 14 random cases with no spin in the narrower cells, VASP's r²SCAN+rVV10 gave the saddles' heights over their two ends within 0.008 eV of this program's on average (1.0% of their mean size), and 0.04 eV at worst."], "search": "The learned potential PET-MAD relaxed 56 starts, and then 32 changes to the lowest. The starts brought the free molecule down onto the layer or into a hole in it, or took its poses from the clean face, so a lower form may lie behind a barrier. Some were set aside, as it broke up (4 starts). Another learned potential relaxed the lowest again. DFT relaxed 6 of the proposed structures.", "reaction": "SiHCl3(g) → SiHCl3*", "its_energy_eV": {"covered": {"rev-vdW-DF2": -0.44, "r²SCAN+rVV10": -0.51, "optB88-vdW": -0.62, "RPBE": 0.32, "range": "0.94 eV, 199% of their mean size (0.18 eV without RPBE)", "signs": "differ, but only by RPBE's"}}, "in_rev-vdW-DF2": {"bonded": "it lies clear of the slab", "bonds_to_the_slab_Å": "none, and the nearest contact is 3.21 Å", "own_bonds_Å": {"Cl1–Si2": 2.05, "Si2–H3": 1.48, "Si2–Cl4": 2.04, "Si2–Cl5": 2.04}, "bader_charge_e": -0.0, "bader_charges_e": {"Cl1": -0.72, "Si2": 2.8, "H3": -0.63, "Cl4": -0.73, "Cl5": -0.72}, "work_function_eV": {"the_layer_alone": 5.3, "with_it": 5.41}, "wavenumbers_cm-1": "21 23 29 34 39 51 166 168 240 466 564 574 755 777 2219", "to_the_nearest_spectators_Å": ["Cl4–F(l) 3.30", "Cl1–F(l) 3.31", "Si2–F(l) 3.37"], "structure_Å": "Cl1 0.00 0.00 3.84; Si2 -1.81 -0.94 3.94; H3 -2.63 -0.57 2.76; Cl4 -1.52 -2.97 3.93; Cl5 -2.79 -0.40 5.64; F(l) -3.80 -5.17 2.99; F(l) 2.64 -1.83 3.04; F(l) -2.23 2.26 3.00"}, "notes": ["So that value says nothing of the layer's effect, and isn't given."], "run_times": ["a search for a fragment's layers with the learned potential PET-MAD (96 atoms): 1,677 s on 16 vCPUs (AMD EPYC).", "anneals by molecular dynamics, and relaxations with a learned potential, and not DFT (76 atoms): 158 s on one shared H100.", "relaxations with a learned potential, and not DFT, 2 runs (76 to 81 atoms): 2 s each on one shared H100.", "rev-vdW-DF2 relaxation of a slab in our DFT code, 11 runs (76 to 81 atoms): 56 to 271 s each on 16 vCPUs (AMD EPYC, Intel Xeon).", "rev-vdW-DF2 single point on a slab in our DFT code, with a search for lower electronic states, 4 runs (76 to 81 atoms): 41 to 528 s each on 16 vCPUs (AMD EPYC, Intel Xeon).", "a search for a fragment's poses with the learned potential PET-MAD (69 atoms): 406 s on 16 vCPUs (AMD EPYC).", "a search for a fragment's poses among spectators with the learned potential PET-MAD (81 atoms): 242 s on 16 vCPUs (AMD EPYC).", "r²SCAN+rVV10 single point on a slab in our DFT code, with a search for lower electronic states, 2 runs (76 to 81 atoms): 113 to 181 s each on 16 vCPUs (AMD EPYC, Intel Xeon).", "optB88-vdW single point on a slab in our DFT code, with a search for lower electronic states, 2 runs (76 to 81 atoms): 32 to 46 s each on 16 vCPUs (AMD EPYC, Intel Xeon).", "RPBE single point on a slab in our DFT code, with a search for lower electronic states, 2 runs (76 to 81 atoms): 30 to 77 s each on 16 vCPUs (AMD EPYC, Intel Xeon).", "rev-vdW-DF2 force constants of an adsorbate by finite differences in our DFT code (81 atoms): 710 s on 16 vCPUs (Intel Xeon)."]}